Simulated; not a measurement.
{"material": "amorphous SiO₂/largely crystalline HfO₂ with an oxide layer of W, at 3.6×10¹⁴ cations/cm²", "family": "thinner and thicker dipole layers between amorphous silica and largely crystalline hafnia", "design": {"dopant": "W", "codopant": null, "share": 50, "cations": 4}, "added_cations_1e14_per_cm2": {"W": 3.63}, "method": "Learned potentials made this structure. NEP89 quenched the two films, and PET-MAD relaxed them, and then, with every mass set to 25 u, melted the middle of the stack at 5000 K, held it at 3200 K for 4.5 ps, cooled it to 1400 K in 9 ps and then to 100 K, and relaxed it. r²SCAN at 500 eV (PAW, Γ point, dipole correction) then relaxed it for up to 12 steps, towards 0.12 eV/Å. Atoms tagged 0 stayed where the potentials put them, and those tagged 2 moved as one body. The undoped stacks' and crystalline oxides' values were calculated beforehand in the DFT code, with the same PAW files. A threshold shift is the vacuum step of a blank, which is the same stack with a layer of HfO₂, less this stack's. The blank's layer has as many cations as this one. What HSE06 adds to the blank is taken from a blank with eight. No cell was tested for whether bonds still join the silica to the hafnia.", "check_against_measurements": "At this dose the method failed its check. With La, Al and Y, mean shifts from the blank were 0.165 V off, where predicting no shift gives 0.166, though the three came out in the measured order. From the stack with no layer, which wasn't the check's zero, they were 0.05 V off. The measured values were interpolated or scaled from other doses, and the other elements and quantities are unchecked at this one. No measured shift was compared for W.", "limits": "There is no silicon channel, gate metal or fixed charge, and the layer was put at the interface by hand. The potentials have no explicit long-range electrostatics. PET-MAD's energies favour large dipoles more than r²SCAN's do, so it probably exaggerates differences between layers. The slab's free faces can set its gap. The melt's height is fixed by an assumed volume for each oxide, which the added thickness mostly repeats.", "note": "This is one small glass. Its step scatters from glass to glass by 0.6 to 1.2 V, depending on the layer, so only the mean of many is a prediction. A state's shares are as the DFT code divides it among the atoms, and another division would give other shares.", "zero_of_the_shifts": "The blank only adds HfO₂ to HfO₂, which should shift nothing, yet its vacuum step lies 0.21 ± 0.05 V from that of the stack with no layer, for an unknown cause. So the zero of these shifts is unsure by about that much, and those from the blank were mostly more negative than the measured ones. This layer's mean shift is negative from the blank and positive from the stack with no layer, so the calculation doesn't show which way it moves a threshold.", "threshold_shift_of_all_cells_V": {"mean": -0.189, "standard_error": 0.075, "cells": 126, "mean_from_the_stack_with_no_layer": 0.023}, "r2SCAN": {"vacuum_step_hafnia_less_silica_eV": -1.275, "slab_gap_eV": 3.154, "highest_filled_state_shares": {"Si": 0.0, "O": 0.95, "Hf": 0.05, "W": 0.0}, "lowest_empty_state_shares": {"Si": 0.01, "O": 0.39, "Hf": 0.06, "W": 0.55}, "threshold_shift_V": -0.417, "largest_force_left_eV_per_angstrom": 0.11, "dopants": {"W": {"effective_coordination_number": 4.8, "oxygen_bond_angstrom": 1.863, "share_of_its_oxygens_on_Si": 0.19, "share_of_its_oxygens_on_Hf": 0.71}}, "Si_O_Si_bridges": 45, "oxygens_on_one_Si": 6, "O_O_bonds": 0}, "structure_from_the_learned_potentials": {"cell_angstrom": [10.5, 10.5, 29.0], "elements": "Si Si O O O Si O Si Si O O Si O O Si O O O O O O Si O O Si Si Si Si O O O Si O O O O Si O Si O O O O O Si O O O Si O O Si O Si O O Si O O O Si O Si O O O O O Si O Si O Hf O Hf O O O O O O O O O Hf Hf Hf Hf O O O O O O O Hf Hf Hf O O O O O Hf Hf O O O O Hf O Hf O O O Hf O Hf Hf O Hf O O Hf O O O O Hf Hf Hf O Hf O O O O O Hf O Hf O O O O O O O O O O O W O W O O W O W", "tags": "1101001110111000010010110100001001100010000000110111110001011111001110111111111111212121212221121122212222212222121221221212122121211121211112221111111111111111", "positions_angstrom": [[9.152, 5.022, 13.017], [5.683, 7.484, 9.586], [6.332, 1.3, 5.273], [5.097, 3.761, 13.691], [5.314, 8.679, 8.481], [4.929, 1.329, 6.127], [4.736, 1.944, 11.789], [7.923, 3.668, 10.61], [2.264, 1.057, 13.52], [9.841, 3.925, 7.0], [6.448, 3.852, 11.296], [8.102, 1.19, 12.023], [2.126, 5.045, 9.874], [1.359, 10.039, 5.52], [8.41, 9.022, 7.467], [3.289, 8.158, 5.7], [5.456, 6.79, 6.496], [8.928, 4.598, 11.484], [3.045, 9.826, 7.713], [9.927, 9.384, 7.038], [4.412, 6.583, 10.091], [8.284, 3.799, 7.462], [2.92, 2.425, 9.997], [8.978, 0.497, 15.225], [10.483, 0.13, 6.165], [9.935, 0.108, 14.002], [7.74, 1.018, 6.048], [6.879, 6.454, 7.191], [4.402, 2.863, 6.207], [0.426, 1.409, 7.035], [0.938, 3.344, 11.468], [3.821, 6.833, 6.479], [3.861, 0.31, 5.437], [7.0, 1.906, 13.009], [0.079, 4.493, 13.628], [8.003, 7.577, 6.862], [0.567, 2.962, 7.426], [3.082, 6.84, 7.958], [1.679, 3.471, 10.058], [7.867, 2.301, 7.034], [8.279, 9.181, 9.059], [9.19, 0.723, 5.294], [6.716, 6.516, 8.81], [3.444, 5.372, 5.853], [4.472, 10.071, 8.486], [1.948, 3.514, 6.852], [7.976, 4.451, 13.976], [4.175, 0.066, 9.999], [2.856, 9.693, 6.083], [9.412, 10.414, 19.928], [8.322, 2.111, 10.73], [3.379, 5.759, 9.13], [6.545, 8.1, 10.796], [1.386, 3.877, 12.9], [8.104, 3.951, 9.054], [0.556, 2.949, 9.045], [3.469, 4.04, 6.802], [1.027, 7.43, 12.266], [7.447, 10.14, 6.829], [9.524, 1.081, 12.768], [5.797, 2.931, 12.499], [2.494, 0.659, 11.967], [9.968, 7.861, 12.545], [7.629, 7.803, 18.366], [3.98, 4.497, 8.308], [5.157, 0.792, 7.661], [9.272, 8.213, 11.139], [7.621, 10.255, 11.489], [3.586, 1.263, 10.913], [7.414, 4.981, 6.766], [7.936, 8.939, 10.615], [9.714, 9.074, 13.567], [7.707, 1.03, 19.675], [3.343, 2.831, 15.941], [9.248, 8.967, 18.463], [2.025, 2.653, 13.69], [9.259, 5.936, 15.855], [0.822, 4.665, 17.357], [10.45, 7.298, 17.892], [0.734, 9.843, 18.219], [7.78, 4.947, 17.805], [9.488, 2.497, 19.999], [2.432, 9.551, 23.718], [6.133, 10.402, 19.964], [2.429, 2.867, 22.193], [2.464, 3.623, 18.321], [5.929, 8.116, 22.198], [9.587, 3.568, 18.215], [4.18, 6.713, 21.712], [0.726, 2.301, 18.07], [9.431, 9.548, 23.723], [7.679, 9.235, 21.906], [2.429, 1.491, 23.665], [2.128, 7.96, 19.909], [2.459, 0.02, 19.847], [4.182, 0.202, 23.29], [0.87, 6.415, 16.372], [7.659, 1.469, 16.341], [2.43, 6.742, 23.668], [0.68, 9.235, 21.902], [0.683, 6.714, 21.711], [2.43, 2.538, 20.021], [0.68, 3.985, 21.9], [5.93, 2.868, 22.193], [7.681, 0.201, 23.291], [2.428, 4.3, 23.719], [7.678, 6.715, 21.712], [2.173, 5.133, 19.517], [4.179, 1.464, 21.709], [7.68, 5.451, 23.291], [0.682, 1.463, 21.707], [9.43, 2.867, 22.192], [9.598, 5.131, 19.562], [5.931, 4.296, 23.722], [4.267, 1.87, 18.034], [4.18, 5.451, 23.293], [7.681, 1.463, 21.708], [7.861, 6.291, 19.535], [0.681, 5.451, 23.29], [9.43, 6.738, 23.665], [0.702, 1.034, 19.643], [4.18, 3.985, 21.904], [4.218, 9.391, 18.594], [9.43, 8.117, 22.197], [9.48, 7.756, 20.145], [4.183, 9.238, 21.901], [9.43, 1.487, 23.661], [2.37, 7.632, 17.256], [2.431, 8.118, 22.195], [4.389, 0.784, 19.755], [0.681, 0.202, 23.289], [2.84, 10.463, 16.809], [5.967, 3.832, 18.461], [8.098, 0.066, 17.742], [5.929, 9.545, 23.727], [1.144, 7.552, 14.757], [9.431, 4.298, 23.72], [7.653, 2.459, 18.223], [4.555, 4.519, 15.475], [6.32, 3.365, 16.224], [0.707, 6.392, 19.663], [5.931, 1.485, 23.66], [7.681, 3.985, 21.903], [5.927, 6.736, 23.668], [3.69, 7.702, 13.289], [6.155, 5.319, 19.706], [2.822, 5.696, 15.177], [2.45, 5.097, 12.685], [5.746, 0.686, 16.057], [8.883, 3.222, 16.203], [1.031, 0.295, 14.213], [4.239, 4.522, 17.598], [2.49, 9.019, 18.416], [9.156, 6.612, 13.156], [2.303, 6.773, 13.55], [3.606, 0.728, 14.376], [6.24, 5.772, 15.616], [3.996, 1.134, 16.177], [5.847, 2.521, 20.038], [7.815, 4.86, 15.822]]}, "structure_after_r2SCAN": {"cell_angstrom": [10.5, 10.5, 29.0], "elements": "Si Si O O O Si O Si Si O O Si O O Si O O O O O O Si O O Si Si Si Si O O O Si O O O O Si O Si O O O O O Si O O O Si O O Si O Si O O Si O O O Si O Si O O O O O Si O Si O Hf O Hf O O O O O O O O O Hf Hf Hf Hf O O O O O O O Hf Hf Hf O O O O O Hf Hf O O O O Hf O Hf O O O Hf O Hf Hf O Hf O O Hf O O O O Hf Hf Hf O Hf O O O O O Hf O Hf O O O O O O O O O O O W O W O O W O W", "tags": "1101001110111000010010110100001001100010000000110111110001011111001110111111111111212121212221121122212222212222121221221212122121211121211112221111111111111111", "positions_angstrom": [[9.315, 4.946, 13.08], [5.699, 7.494, 9.593], [6.332, 1.3, 5.273], [5.318, 3.663, 13.827], [5.314, 8.679, 8.481], [4.929, 1.329, 6.127], [4.8, 2.01, 11.792], [8.036, 3.649, 10.634], [2.446, 1.01, 13.634], [9.841, 3.925, 7.0], [6.586, 3.836, 11.371], [8.238, 1.141, 12.029], [2.148, 5.012, 9.885], [1.359, 10.039, 5.52], [8.41, 9.022, 7.467], [3.289, 8.158, 5.7], [5.456, 6.79, 6.496], [9.063, 4.547, 11.534], [3.045, 9.826, 7.713], [9.927, 9.384, 7.038], [4.424, 6.586, 10.09], [8.284, 3.799, 7.462], [2.947, 2.367, 9.985], [9.151, 0.36, 15.285], [10.483, 0.13, 6.165], [10.093, 0.034, 14.03], [7.74, 1.018, 6.048], [6.879, 6.454, 7.191], [4.402, 2.863, 6.207], [0.426, 1.409, 7.035], [1.08, 3.266, 11.523], [3.821, 6.833, 6.479], [3.861, 0.31, 5.437], [7.1, 1.813, 12.988], [0.294, 4.504, 13.641], [8.003, 7.577, 6.862], [0.567, 2.962, 7.426], [3.082, 6.84, 7.958], [1.714, 3.424, 10.06], [7.867, 2.301, 7.034], [8.279, 9.181, 9.059], [9.19, 0.723, 5.294], [6.716, 6.516, 8.81], [3.444, 5.372, 5.853], [4.472, 10.071, 8.486], [1.948, 3.514, 6.852], [8.253, 4.28, 14.115], [4.224, 0.062, 10.012], [2.856, 9.693, 6.083], [9.765, 10.178, 20.161], [8.467, 2.096, 10.754], [3.384, 5.758, 9.136], [6.59, 8.084, 10.8], [1.577, 3.809, 12.937], [8.104, 3.951, 9.054], [0.556, 2.949, 9.045], [3.469, 4.04, 6.802], [1.118, 7.293, 12.392], [7.447, 10.14, 6.829], [9.637, 1.019, 12.82], [5.929, 2.886, 12.547], [2.654, 0.636, 12.067], [10.052, 7.76, 12.578], [7.985, 7.601, 18.623], [3.98, 4.497, 8.308], [5.157, 0.792, 7.661], [9.33, 8.108, 11.168], [7.772, 10.208, 11.487], [3.663, 1.263, 10.946], [7.414, 4.981, 6.766], [8.011, 8.877, 10.624], [9.893, 9.003, 13.575], [8.072, 0.818, 19.887], [3.648, 2.669, 16.133], [9.611, 8.743, 18.692], [2.206, 2.613, 13.789], [9.586, 5.696, 16.03], [1.182, 4.422, 17.506], [10.799, 7.064, 18.094], [1.094, 9.615, 18.464], [8.126, 4.738, 17.987], [9.857, 2.262, 20.203], [2.824, 9.294, 23.945], [6.491, 10.202, 20.176], [2.821, 2.61, 22.419], [2.822, 3.393, 18.51], [6.321, 7.859, 22.425], [9.95, 3.342, 18.409], [4.572, 6.456, 21.939], [1.088, 2.069, 18.297], [9.823, 9.291, 23.95], [8.071, 8.978, 22.132], [2.821, 1.234, 23.892], [2.517, 7.719, 20.108], [2.838, -0.215, 20.067], [4.574, -0.055, 23.517], [1.218, 6.194, 16.566], [7.94, 1.25, 16.547], [2.822, 6.485, 23.894], [1.072, 8.978, 22.129], [1.075, 6.457, 21.938], [2.843, 2.297, 20.22], [1.072, 3.728, 22.126], [6.322, 2.611, 22.419], [8.073, -0.056, 23.518], [2.82, 4.043, 23.946], [8.07, 6.458, 21.939], [2.508, 4.892, 19.702], [4.571, 1.207, 21.935], [8.072, 5.194, 23.518], [1.074, 1.206, 21.934], [9.822, 2.61, 22.419], [9.971, 4.895, 19.747], [6.323, 4.039, 23.948], [4.613, 1.651, 18.188], [4.572, 5.194, 23.52], [8.073, 1.206, 21.935], [8.23, 6.051, 19.736], [1.073, 5.194, 23.517], [9.822, 6.481, 23.892], [1.067, 0.792, 19.864], [4.572, 3.728, 22.131], [4.587, 9.184, 18.78], [9.822, 7.86, 22.423], [9.87, 7.514, 20.365], [4.575, 8.981, 22.128], [9.822, 1.23, 23.888], [2.726, 7.428, 17.443], [2.823, 7.861, 22.422], [4.748, 0.596, 19.948], [1.073, -0.055, 23.515], [3.154, 10.261, 17.009], [6.319, 3.628, 18.651], [8.486, -0.13, 17.934], [6.321, 9.288, 23.953], [1.296, 7.343, 14.938], [9.823, 4.041, 23.946], [8.0, 2.256, 18.428], [4.829, 4.374, 15.647], [6.65, 3.157, 16.398], [1.071, 6.173, 19.889], [6.323, 1.228, 23.886], [8.073, 3.728, 22.129], [6.319, 6.48, 23.894], [3.758, 7.654, 13.412], [6.536, 5.075, 19.928], [3.084, 5.533, 15.268], [2.662, 5.015, 12.729], [6.019, 0.506, 16.161], [9.202, 3.001, 16.382], [1.177, 0.258, 14.276], [4.587, 4.331, 17.784], [2.866, 8.8, 18.623], [9.218, 6.539, 13.227], [2.424, 6.647, 13.662], [3.758, 0.626, 14.526], [6.567, 5.553, 15.814], [4.273, 0.947, 16.322], [6.204, 2.304, 20.236], [8.144, 4.626, 15.983]]}, "run_times": ["melt and quench of 2 cells with the learned potential PET-MAD, 64 runs (160 atoms): 2,167 to 4,503 s each on 4 vCPUs (AMD EPYC, Intel Xeon).", "r²SCAN relaxation, 128 runs (160 atoms): 120 to 863 s each on 16 vCPUs (AMD EPYC, Intel Xeon).", "HSE06 single point, 4 runs (160 atoms): 440 to 1,287 s each on 16 vCPUs (AMD EPYC, Intel Xeon)."]}